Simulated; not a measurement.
{"formula": "LiBa2B5O10", "space_group": "P2_1/m", "property": "Seebeck coefficient against doping and temperature", "of": {"carriers": "holes"}, "method": {"name": "Boltzmann equation at a constant relaxation time, on r²SCAN's bands with spin–orbit coupling", "program": "The DFT code and BoltzTraP2 26.3.1", "known_error": "In our only tests with gaps over 1 eV in r²SCAN, on three oxides and TiCoSb, whose gaps reach 2.2 eV, it fell short of all 14 measured coefficients, typically by a third. Our checks add no k-points between the lines that a note describes, so a value can occasionally be off by several times what they show, above all where many bands cross near an edge, as in a supercell."}, "notes": ["Each mass is that of one parabolic band with as many holes and the same conductivity or Seebeck coefficient.", "The values without an axis are for grains of all orientations side by side. In so low a symmetry the axes are the conductivity's principal ones, which are found anew at each doping and temperature.", "While one sign of carrier conducts, the coefficient depends on how the relaxation time changes with energy, and not on its length. The second set of values has scattering in proportion to the density of states, which in doped crystals missed measurements by more, nearly always falling short, and sometimes had the wrong sign.", "The highest power factor is sought among the dopings of 10¹⁷ to 10²¹ per cm³ that give the coefficient the carriers' own sign, and leave the Fermi level within 0.5 eV of the gap.", "Doping only moves the Fermi level in the static crystal's bands, which is crude at 10²¹ per cm³. Phonon drag and polarons are left out, and whether the crystal can be so doped or so heated isn't calculated.", "The remaining notes are on the crystal's structure and ground state.", "The gap in r²SCAN is typically 20 to 30% too narrow, by our tests."], "caution": "Some of these results are doubtful; see the notes after them.", "structure": {"cell": {"a": 4.416, "b": 14.581, "c": 6.719, "beta": 104.31}, "sites": [["Li", "2e", 0.0125, 0.25, 0.0229], ["Ba", "4f", 0.3338, 0.5885, 0.6966], ["B", "2e", 0.2334, 0.25, 0.4974], ["B", "4f", 0.0484, 0.5796, 0.1779], ["B", "4f", 0.44, 0.1637, 0.8239], ["O", "2e", 0.0529, 0.25, 0.3053], ["O", "2e", 0.3775, 0.25, 0.9167], ["O", "4f", 0.1715, 0.5131, 0.3096], ["O", "4f", 0.2201, 0.6454, 0.1052], ["O", "4f", 0.2779, 0.0868, 0.8973], ["O", "4f", 0.3319, 0.1678, 0.5974]], "relaxed_in": "r²SCAN", "starting_structure": "a calculated one from the Materials Project"}, "values": {"net_doping_per_cm3": [1e+18, 1e+19, 1e+20, 1e+21], "seebeck_coefficient_microvolt_per_K": {"300 K": [710, 512, 315, 125], "600 K": [770, 572, 374, 176], "900 K": [807, 609, 410, 213]}, "seebeck_coefficient_with_scattering_by_density_of_states_microvolt_per_K": {"300 K": [678, 480, 284, 104], "600 K": [746, 548, 350, 153], "900 K": [783, 585, 386, 189]}, "seebeck_coefficient_by_axis_microvolt_per_K": {"best conducting": {"300 K": [null, null, null, null], "600 K": [null, null, null, null], "900 K": [null, null, null, null]}, "second": {"300 K": [728, 530, 333, 144], "600 K": [786, 588, 390, null], "900 K": [798, 599, 401, null]}, "third": {"300 K": [673, 474, 277, 90], "600 K": [749, 550, 353, 163], "900 K": [823, 624, 427, 241]}}, "conductivity_over_relaxation_time_1e18_per_ohm_m_s": {"300 K": [0.0053, 0.053, 0.52, null], "600 K": [null, null, null, null], "900 K": [null, null, null, null]}, "conductivity_over_relaxation_time_by_axis_1e18_per_ohm_m_s": {"best conducting": {"300 K": [null, null, null, null], "600 K": [null, null, null, null], "900 K": [null, null, null, null]}, "second": {"300 K": [0.0061, 0.061, 0.61, 5.9], "600 K": [0.0052, 0.052, 0.52, 4.8], "900 K": [0.004, 0.04, 0.4, null]}, "third": {"300 K": [0.0017, 0.017, 0.16, 1.1], "600 K": [0.00095, 0.0095, 0.093, 0.76], "900 K": [0.0007, 0.007, 0.069, 0.62]}}, "fermi_level_below_the_valence_band_top_eV": {"300 K": [-0.16, -0.1, -0.04, 0.04], "600 K": [-0.37, -0.25, -0.13, 0.01], "900 K": [-0.59, -0.42, -0.24, -0.05]}, "conductivity_mass_in_electron_masses": {"300 K": [5.3, 5.3, 5.4, null], "600 K": [null, null, null, null], "900 K": [null, null, null, null]}, "seebeck_mass_in_electron_masses": {"300 K": [5.4, 5.4, 5.3, 4.7], "600 K": [4.3, 4.3, 4.2, 3.9], "900 K": [3.8, 3.8, 3.8, 3.6]}, "highest_power_factor_over_relaxation_time_1e10_W_per_m_K2_s": {"300 K": null, "600 K": null, "900 K": null}, "doping_at_that_power_factor_per_cm3": {"300 K": null, "600 K": null, "900 K": null}, "seebeck_coefficient_at_that_power_factor_microvolt_per_K": {"300 K": null, "600 K": null, "900 K": null}, "gap_of_these_bands_eV": 5.52}, "ground_state": {"method": "r²SCAN", "program": "dft", "energy_above_hull_meV_per_atom": 0, "magnetic_order": "none"}, "notes_on_the_results": {"notes": ["The holes are so heavy that they may hop rather than move in bands, which the calculation assumes.", "The bands have a gap of 5.52 eV, against a gap of 5.52 eV without spin–orbit coupling.", "The sums count the calculated bands' states within 1.2 eV of the band edges, with BoltzTraP2's limit on the Fermi function's argument (fd._FD_XMAX) set to 60. For the second set, our script finds the mean squared velocity at each energy in bins of 0.005 meV, on up to eight randomly shifted k-meshes.", "BoltzTraP2 interpolated the bands from 441 k-points that symmetry leaves distinct, and misses further points near the edges by about 1 meV. The crystal's lattice planes lie up to 14.6 Å apart, so each k-point near a band edge was put on a line of 16 across the zone, at right angles to those planes. As a check, the sums were repeated with lines of half as many, and with a Fourier series that is smoother from one line to the next, each time with other random shifts. That changes the given tables of Seebeck coefficients and conductivities by 5% or less, with a coefficient's size taken as at least 86 μV/K and at most 500. Any that it changes by over 5%, or doesn't give, is null, as is an axis's coefficient wherever its conductivity is. So is any mass or power factor that rests on one, or itself changes by over 10%, or whose best doping isn't settled."]}, "run_times": {"this_property": ["r²SCAN+SOC single point with band energies, 2 runs (36 atoms, 24 k-points): 49 s (bands at 42 k-points) and 57 s (bands at 87 k-points) on 16 vCPUs (AMD EPYC).", "r²SCAN+SOC single point with band energies, 2 runs (36 atoms, 24 k-points, bands at 179 k-points): 4.9 to 5.9 min each on 16 vCPUs (Intel Xeon).", "BoltzTraP2, band interpolation and Boltzmann transport, 3 runs (36 atoms, 21 bands): from 33 s (245 irreducible k-points) to 50 s (441 irreducible k-points) on 4 vCPUs (AMD EPYC), summing to 2.0 min.", "Together these used 3.5 vCPU-hours."]}}